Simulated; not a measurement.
{"series": "Core levels after adsorption of compounds of S on bare Si(100), with buckled dimers (p(2×2))", "what_changes": "the ligands", "about": "These values are gathered from the members' own records, and the series may have further members that aren't given here. A pair of members is compared in the methods that have both. The methods disagree on it if two put it in opposite orders, each by more than any stated margin, and it's otherwise too close to tell if one is within that margin. Signs are counted likewise. A percentage is null where the mean size is within the margin. Agreement between methods doesn't show that they're right.", "quantities": [{"quantity": "shift of the named atom's line from the free molecule's, in eV", "methods_and_checks": ["Plane-wave PAW DFT in VASP 6.6.1, as the difference of total energies with and without a core hole, corrected on a surface for the hole's periodic images. Each functional takes the same structure, which r²SCAN+rVV10 in our DFT code relaxed, mostly from a learned potential's proposal. Each element's binding energies are tied to one measured line, so the functionals' agreement on their size shows little, and it's their changes between members that test them. The runs have a frozen core, and on our test molecules r²SCAN's 2p shifts of Al, Si, P and S were on average 6 to 7% larger than all-electron PySCF's, by up to 0.6 eV, and some metals' were off by as large a share or more. A small shift whose initial- and final-state parts nearly cancel can be off by a larger one. A member with unlike atoms of an element gives the sort that its note names. Unless the quantity names an element, that atom can be of another element from one member to the next, as the one that binds comes first. Outside metals each face has its own zero, its vacuum level, so a change of binding energy between faces includes that of their potentials, and spectra wouldn't show it as it stands. Members can differ in their site and coverage, and their own records have the known errors."], "members": [{"member": "SOCl2", "note": "2p3/2 of Cl in SOCl2, bonded to S, and to Si of the surface; counted from free SOCl2's Cl bonded to S; its own record has a doubt; its sort is unchecked against measurements. Its energy was slow to settle, probably as electrons drifted into a level that the hole pulls down, so every functional's value may include some or all of that transfer.", "r²SCAN": -2.14, "HSE06": -2.15, "PBEsol": -2.19}, {"member": "SF4", "note": "2p3/2 of S in SF4, bonded to 4 F, and to 2 Si of the surface; counted from free SF4's S bonded to 4 F; its own record has a doubt; its sort is unchecked against measurements. Its energy was slow to settle, probably as electrons drifted into a level that the hole pulls down, so every functional's value may include some or all of that transfer.", "r²SCAN": -5.2, "HSE06": -5.29, "PBEsol": -5.14}], "agreement": {"margin": 0.1, "all methods": {"on_each_member's_sign": {"agree": 2, "disagree": 0}, "on_each_pair's_order": {"agree": 1, "disagree": 0}}, "HSE06 against r²SCAN": {"on_each_member's_sign": {"agree": 2, "disagree": 0}, "on_each_pair's_order": {"agree": 1, "disagree": 0}, "mean_difference": -0.05, "mean_absolute_difference_as_percent_of_the_mean_size": 1.4, "mean_absolute_difference_in_changes_between_members_as_percent_of_their_mean_size": 2.6}, "PBEsol against r²SCAN": {"on_each_member's_sign": {"agree": 2, "disagree": 0}, "on_each_pair's_order": {"agree": 1, "disagree": 0}, "mean_difference": 0.005, "mean_absolute_difference_as_percent_of_the_mean_size": 1.5, "mean_absolute_difference_in_changes_between_members_as_percent_of_their_mean_size": 3.6}}}, {"quantity": "S 2p3/2 binding energy from the clean face's vacuum level, in eV", "methods_and_checks": ["Plane-wave PAW DFT in VASP 6.6.1, as the difference of total energies with and without a core hole, corrected on a surface for the hole's periodic images. Each functional takes the same structure, which r²SCAN+rVV10 in our DFT code relaxed, mostly from a learned potential's proposal. Each element's binding energies are tied to one measured line, so the functionals' agreement on their size shows little, and it's their changes between members that test them. The runs have a frozen core, and on our test molecules r²SCAN's 2p shifts of Al, Si, P and S were on average 6 to 7% larger than all-electron PySCF's, by up to 0.6 eV, and some metals' were off by as large a share or more. A small shift whose initial- and final-state parts nearly cancel can be off by a larger one. A member with unlike atoms of an element gives the sort that its note names. Unless the quantity names an element, that atom can be of another element from one member to the next, as the one that binds comes first. Outside metals each face has its own zero, its vacuum level, so a change of binding energy between faces includes that of their potentials, and spectra wouldn't show it as it stands. Members can differ in their site and coverage, and their own records have the known errors."], "members": [{"member": "SOCl2", "note": "2p3/2 of S in SOCl2, bonded to O and 2 Cl; its own record has a doubt; its sort is unchecked against measurements. Its energy was slow to settle, probably as electrons drifted into a level that the hole pulls down, so every functional's value may include some or all of that transfer.", "r²SCAN": 168.29, "HSE06": 168.54, "PBEsol": 168.32}, {"member": "SF4", "note": "2p3/2 of S in SF4, bonded to 4 F, and to 2 Si of the surface; its own record has a doubt; its sort is unchecked against measurements. Its energy was slow to settle, probably as electrons drifted into a level that the hole pulls down, so every functional's value may include some or all of that transfer.", "r²SCAN": 172.21, "HSE06": 172.47, "PBEsol": 171.9}], "agreement": {"margin": 0.1, "all methods": {"on_each_member's_sign": {"agree": 2, "disagree": 0}, "on_each_pair's_order": {"agree": 1, "disagree": 0}}, "HSE06 against r²SCAN": {"on_each_member's_sign": {"agree": 2, "disagree": 0}, "on_each_pair's_order": {"agree": 1, "disagree": 0}, "mean_difference": 0.255, "mean_absolute_difference_as_percent_of_the_mean_size": 0.1, "mean_absolute_difference_in_changes_between_members_as_percent_of_their_mean_size": 0.3}, "PBEsol against r²SCAN": {"on_each_member's_sign": {"agree": 2, "disagree": 0}, "on_each_pair's_order": {"agree": 1, "disagree": 0}, "mean_difference": -0.14, "mean_absolute_difference_as_percent_of_the_mean_size": 0.1, "mean_absolute_difference_in_changes_between_members_as_percent_of_their_mean_size": 8.7}}}, {"quantity": "shift from the substrate's own line, of a surface atom that the species has changed, in eV", "methods_and_checks": ["Plane-wave PAW DFT in VASP 6.6.1, as the difference of total energies with and without a core hole, corrected on a surface for the hole's periodic images. Each functional takes the same structure, which r²SCAN+rVV10 in our DFT code relaxed, mostly from a learned potential's proposal. Each element's binding energies are tied to one measured line, so the functionals' agreement on their size shows little, and it's their changes between members that test them. The runs have a frozen core, and on our test molecules r²SCAN's 2p shifts of Al, Si, P and S were on average 6 to 7% larger than all-electron PySCF's, by up to 0.6 eV, and some metals' were off by as large a share or more. A small shift whose initial- and final-state parts nearly cancel can be off by a larger one. A member with unlike atoms of an element gives the sort that its note names. Unless the quantity names an element, that atom can be of another element from one member to the next, as the one that binds comes first. Outside metals each face has its own zero, its vacuum level, so a change of binding energy between faces includes that of their potentials, and spectra wouldn't show it as it stands. Members can differ in their site and coverage, and their own records have the known errors."], "members": [{"member": "SOCl2", "note": "2p3/2 of surface Si bonded to 3 Si, and to O of the species; its sort is unchecked against measurements", "r²SCAN": 1.16, "HSE06": 1.21, "PBEsol": 1.02}, {"member": "SF4", "note": "2p3/2 of surface Si bonded to 3 Si, and to S of the species; its sort is unchecked against measurements", "r²SCAN": -0.03, "HSE06": 0.04, "PBEsol": -0.02}], "agreement": {"margin": 0.1, "all methods": {"on_each_member's_sign": {"agree": 1, "disagree": 0, "too_close_to_tell": 1}, "on_each_pair's_order": {"agree": 1, "disagree": 0}}, "HSE06 against r²SCAN": {"on_each_member's_sign": {"agree": 1, "disagree": 0, "too_close_to_tell": 1}, "on_each_pair's_order": {"agree": 1, "disagree": 0}, "mean_difference": 0.06, "mean_absolute_difference_as_percent_of_the_mean_size": 10.1, "mean_absolute_difference_in_changes_between_members_as_percent_of_their_mean_size": 1.7}, "PBEsol against r²SCAN": {"on_each_member's_sign": {"agree": 1, "disagree": 0, "too_close_to_tell": 1}, "on_each_pair's_order": {"agree": 1, "disagree": 0}, "mean_difference": -0.065, "mean_absolute_difference_as_percent_of_the_mean_size": 12.6, "mean_absolute_difference_in_changes_between_members_as_percent_of_their_mean_size": 12.6}}}]}